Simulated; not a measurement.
{"material": "amorphous SiO₂/largely crystalline HfO₂ with an oxide layer of 75% P and 25% La", "family": "dipole layers between amorphous silica and largely crystalline hafnia", "design": {"dopant": "La", "codopant": "P", "share": 75}, "added_cations_1e14_per_cm2": {"La": 1.81, "P": 5.44}, "method": "Learned potentials made this structure. NEP89 quenched the two films, and PET-MAD relaxed them, and then, with every mass set to 25 u, melted the middle of the stack at 5000 K, held it at 3200 K for 4.5 ps, cooled it to 1400 K in 9 ps and then to 100 K, and relaxed it. r²SCAN in our DFT code at 500 eV (PAW, Γ point, dipole correction) then relaxed it for up to 12 steps, towards 0.12 eV/Å. Atoms tagged 0 stayed where the potentials put them, and those tagged 2 moved as one body. The undoped stacks' and crystalline oxides' values were calculated beforehand in our DFT code, with the same PAW files. A threshold shift is the vacuum step of a blank, which is the same stack with a layer of HfO₂, less this stack's. In trials with P alone, no chain of bonds joined the silica to the hafnia in 3 of 16 cells. The shift of such a cell is that of two separate faces with the oxide between them, and not of a bonded gate stack.", "check_against_measurements": {"summary": "This method missed its check against measured shifts twice. At first, against the stack with no layer, only three of La, Al, Y, Mg and Sc had the right sign, where four were asked. The blank was brought in after that, and Ti, Ta, Sr and three lanthanides were tried, the last with Y standing in for them in the melt. Differences between layers were then 0.32 V off (root mean square), where 0.25 was allowed and predicting no change gives 0.44. Against the blank, ten of the 11 shifts were too negative, and two of the three measured as positive weren't reproduced. The most negative shift was about twice the largest reported for it, and for the four new elements with negative measured shifts, differences were no better than predicting none. So the check supports a large change's direction, and not its size. Most measured doses are unknown, and two values are inferred from abstracts. The other elements, and the gap, thickness and energy, are unchecked.", "properties": {"threshold shift": {"bar": "missed, with differences between layers 0.32 V off, where 0.25 was allowed and predicting no change gives 0.44, and two of three measured positive shifts not reproduced", "least_change_taken_as_resolved": "0.75 V"}}}, "limits": "There is no silicon channel, gate metal or fixed charge, and the layer was put at the interface by hand. The potentials have no explicit long-range electrostatics. PET-MAD's energies favour large dipoles more than r²SCAN's do, so it probably exaggerates differences between layers. The slab's free faces can set its gap. The melt's height is fixed by an assumed volume for each oxide, which the added thickness mostly repeats.", "zero_of_the_shifts": "The blank only adds HfO₂ to HfO₂, which should shift nothing, yet its vacuum step lies 0.26 ± 0.05 V from that of the stack with no layer, for an unknown cause. So the zero of these shifts is unsure by about that much, and those from the blank were mostly more negative than the measured ones.", "cells": 127, "threshold_shift_V": {"mean": -0.51, "standard_error": 0.103}, "added_thickness_angstrom": {"mean": 3.658, "standard_error": 0.027}, "slab_gap_r2SCAN_plus_HSE06_opening_eV": {"mean": 4.875, "standard_error": 0.055}, "energy_per_cation_from_crystalline_oxide_eV": {"mean": -0.978, "standard_error": 0.033}, "single_cells_shifts_V": [0.77, -1.1, -0.98, -2.06, 0.16, 0.99, 0.21, -2.76, 0.04, -2.27, 1.11, 0.93, 0.96, 0.32, -0.45, 0.53, -0.6, -0.96, 1.91, -0.45, -0.75, -0.51, -0.62, -0.27, 2.23, -1.0, -1.28, -2.01, -0.08, -1.69, -3.52, -2.07, -0.33, -0.87, -0.94, -0.92, 0.31, -0.69, -2.49, -1.29, -0.94, -0.1, -0.95, -1.35, -2.27, -0.22, -0.78, 3.26, 0.67, -1.45, -0.92, 1.91, -1.71, -0.14, -0.34, -0.62, -0.4, -0.42, -2.18, -0.52, -0.32, -1.34, -2.94, -1.73, -2.02, 1.82, 0.33, -1.97, 0.18, -1.83, 1.98, 0.69, -0.92, -1.34, -0.94, -0.54, -1.22, -0.53, -0.16, -0.25, 0.81, -1.39, -0.45, -0.35, -0.8, 1.44, 1.5, -2.37, -1.09, 1.81, -0.54, -2.24, 0.38, -0.39, -1.33, -2.05, 0.18, 0.06, -0.53, -1.35, -1.35, -0.15, -0.53, 0.25, -1.17, -0.89, -0.29, 1.17, -0.52, -0.13, 0.39, -0.75, -0.5, -0.9, 0.32, 0.11, -0.74, -0.62, -0.75, 1.16, -0.13, 0.08, 0.28, -2.94, -1.58, -0.08, -0.77], "report": "Means over 127 cells, each ± its standard error. Of its oxygens, 22% also bind Si and 36% Hf. Its depths have a standard deviation of 1.6 Å.\nP: effective coordination number 3.9, with P–O bonds of 1.54 Å. Of its oxygens, 14% also bind Si and 56% Hf. Its depths have a standard deviation of 1.8 Å.\nAgainst the stack with no layer, Si–O–Si bridges change by +1.3 ± 0.2 a cell, and oxygens on just one Si by −2.5 ± 0.4. Against the blank, whose HfO₂ itself opens about two bridges, they change by +3.3 ± 0.2 and −6.6 ± 0.4.\nThickness added to the stack with no layer: +3.66 ± 0.03 Å. The melt was held 3.58 Å taller, by an assumed 49.3 Å³ for each added cation with its oxygen, so this thickness mostly repeats an input.\nGap of the whole slab: 4.88 ± 0.06 eV, against 5.09 in the blank. It is r²SCAN's mean of 3.81 eV, plus the 1.06 eV that HSE06 adds in 4 of the cells.\nIn r²SCAN the highest filled state lies 95% on O, with 33% in the two unmelted outer layers. In r²SCAN the lowest empty state lies 42% on O, 41% on Hf, 10% on La, 6% on Si, with 63% in the two unmelted outer layers. A state's shares are as our DFT code divides it among the atoms, and another division would give other shares.\nEnergy to take in a cation from La₂O₃ (space group 164, relaxed in r²SCAN in VASP) and P₂O₅ (space group 62, relaxed in r²SCAN in VASP): −0.98 ± 0.03 eV. It includes what the fast quench leaves in the glass.\nIn trials with P alone, no chain of bonds joined the silica to the hafnia in 3 of 16 cells. The shift of such a cell is that of two separate faces with the oxide between them, and not of a bonded gate stack.\nr²SCAN's root mean square force on the melted atoms was 0.25 eV/Å before it relaxed them. The largest force left in a cell has a median of 0.10 eV/Å, and is at most 3.51.", "run_times": ["melt and quench of 2 cells with the learned potential PET-MAD, 64 runs (170 atoms): 2,454 to 5,757 s each on 4 vCPUs (AMD EPYC, Intel Xeon).", "r²SCAN relaxation in our DFT code, 128 runs (170 atoms): 108 to 1,222 s each on 16 vCPUs (AMD EPYC, Intel Xeon).", "HSE06 single point in our DFT code, 4 runs (170 atoms): 408 to 921 s each on 16 vCPUs (AMD EPYC, Intel Xeon)."]}